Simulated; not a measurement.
{"formula": "Ba3SrTa2O9", "space_group": "P-3m1", "property": "phonon spectrum", "method": {"name": "harmonic phonons by finite displacements in r²SCAN", "program": "Our DFT code for the forces and phonopy 4.13 for the interpolation, with our own scripts for the force constants and sums", "known_error": "In our tests of r²SCAN, 11 of 136 crystals with a measured structure had an imaginary mode, and in 7 crystals whose lowest mode was at 20i to 73i cm⁻¹, VASP's lay within 9 cm⁻¹ of it."}, "notes": ["The force constants are from frozen waves at 4 distinct wavevectors, on a superlattice that is at least 11 Å across.", "The LO–TO splitting is from Born charges and ε∞ found by perturbation theory in our DFT code with r²SCAN.", "The optical frequencies at Γ are without the shift of the longitudinal modes.", "The zone's boundary is listed only where a wave doubles the cell.", "The dispersion's lines are in the reciprocal axes of the conventional cell, and run from Γ up to the wave that doubles the primitive cell. A point with * is interpolated, which is least sure for the lowest branches, and can make a real mode imaginary. At ζ = 0 the longitudinal modes have their shift for that direction.", "A negative frequency is an imaginary one.", "The values leave out spin–orbit coupling.", "The remaining notes are on the crystal's structure and ground state.", "In a wide-gap oxide of Ti, V, Nb, Ta, Mo or W, the gap in r²SCAN is typically 0 to 15% below the measured edge of absorption, by our tests.", "With spin–orbit coupling a gap in r²SCAN is usually too narrow, so it needn't be nearer the real one than the gap without."], "caution": "Some of these results are doubtful; see the notes after them.", "values": {"has_imaginary_modes": true, "most_imaginary_frequency_cm-1": -106, "most_imaginary_at": "A", "highest_frequency_cm-1": 851, "optical_frequencies_at_gamma_cm-1": [-89, -55, -55, 39, 70, 70, 71, 78, 88, 88, 93, 93, 98, 98, 98, 146, 146, 187, 197, 197, 209, 210, 210, 226, 226, 232, 268, 322, 322, 382, 386, 386, 399, 493, 493, 545, 645, 645, 652, 652, 827, 838], "highest_longitudinal_frequency_at_gamma_cm-1": 843, "frequencies_at_zone_boundary_cm-1": {"A": [-106, -95, -95, 56, 56, 56, 57, 57, 71, 88, 88, 92, 97, 100, 100, 108, 108, 123, 148, 161, 161, 171, 171, 231, 234, 234, 236, 239, 239, 304, 304, 372, 389, 389, 391, 394, 494, 494, 646, 646, 650, 650, 667, 827, 851], "M": [-68, 59, 59, 62, 63, 70, 72, 75, 85, 92, 101, 104, 105, 107, 114, 136, 144, 149, 154, 155, 179, 180, 195, 201, 227, 232, 274, 276, 305, 314, 330, 332, 347, 396, 398, 421, 489, 498, 526, 644, 653, 664, 772, 815, 825], "L": [-25, 30, 56, 60, 63, 69, 73, 77, 86, 86, 91, 95, 107, 124, 125, 132, 138, 146, 161, 164, 166, 194, 198, 211, 212, 237, 254, 266, 291, 316, 336, 342, 346, 387, 396, 420, 489, 500, 522, 646, 651, 670, 758, 820, 824]}, "dispersion_cm-1": {"(ζ, 0, 0)": {"ζ = 0": [-89, -55, 0, 0, 0, 39, 39, 70, 70, 71, 78, 88, 88, 93, 94, 98, 98, 116, 146, 187, 189, 197, 198, 209, 210, 226, 226, 232, 268, 322, 322, 375, 382, 386, 387, 399, 493, 526, 545, 645, 652, 652, 744, 827, 838], "ζ = 1/4*": [-69, -9, 47, 50, 62, 67, 68, 75, 75, 82, 85, 95, 96, 101, 102, 114, 123, 126, 158, 159, 184, 184, 196, 205, 224, 225, 232, 276, 284, 315, 316, 355, 377, 385, 399, 409, 491, 512, 535, 644, 652, 659, 756, 824, 830], "ζ = 1/2": [-68, 59, 59, 62, 63, 70, 72, 75, 85, 92, 101, 104, 105, 107, 114, 136, 144, 149, 154, 155, 179, 180, 195, 201, 227, 232, 274, 276, 305, 314, 330, 332, 347, 396, 398, 421, 489, 498, 526, 644, 653, 664, 772, 815, 825]}, "(ζ, ζ, 0)": {"ζ = 0": [-89, -55, 0, 0, 0, 39, 39, 70, 70, 71, 78, 88, 88, 93, 94, 98, 98, 116, 146, 187, 189, 197, 198, 209, 210, 226, 226, 232, 268, 322, 322, 375, 382, 386, 387, 399, 493, 526, 545, 645, 652, 652, 744, 827, 838], "ζ = 1/3*": [54, 58, 58, 65, 65, 69, 69, 72, 74, 86, 90, 90, 106, 106, 118, 137, 146, 146, 169, 169, 186, 187, 197, 197, 233, 271, 271, 278, 303, 313, 313, 326, 326, 404, 404, 418, 485, 511, 511, 646, 646, 668, 779, 818, 818], "ζ = 1/2": [-68, 59, 59, 62, 63, 70, 72, 75, 85, 92, 101, 104, 105, 107, 114, 136, 144, 149, 154, 155, 179, 180, 195, 201, 227, 232, 274, 276, 305, 314, 330, 332, 347, 396, 398, 421, 489, 498, 526, 644, 653, 664, 772, 815, 825]}, "(0, 0, ζ)": {"ζ = 0": [-89, -55, -55, 0, 0, 0, 39, 70, 70, 71, 88, 88, 92, 93, 93, 98, 98, 114, 146, 146, 187, 197, 197, 210, 210, 226, 226, 229, 232, 322, 322, 375, 382, 386, 386, 399, 493, 493, 645, 645, 652, 652, 665, 838, 843], "ζ = 1/4*": [-99, -79, -79, 33, 33, 40, 59, 69, 69, 84, 84, 84, 94, 99, 99, 106, 106, 112, 150, 150, 171, 187, 187, 218, 218, 231, 233, 235, 235, 314, 314, 374, 385, 388, 388, 398, 493, 493, 645, 645, 651, 651, 666, 831, 848], "ζ = 1/2": [-106, -95, -95, 56, 56, 56, 57, 57, 71, 88, 88, 92, 97, 100, 100, 108, 108, 123, 148, 161, 161, 171, 171, 231, 234, 234, 236, 239, 239, 304, 304, 372, 389, 389, 391, 394, 494, 494, 646, 646, 650, 650, 667, 827, 851]}}, "density_of_states": {"bin_width_cm-1": 50, "percent_of_modes": [3, 22, 13, 10, 9, 6, 6, 6, 3, 3, 4, 0, 3, 4, 1, 2, 4, 0], "percent_imaginary": 2.8}, "mean_frequency_cm-1": null, "zero_point_energy_meV_per_atom": null, "vibrational_entropy_J_per_K_mol_atoms": null, "isochoric_heat_capacity_J_per_K_mol_atoms": null}, "structure": {"cell": {"a": 5.962, "c": 7.571}, "sites": [["Ba", "1a", 0, 0, 0], ["Ba", "2d", "1/3", "2/3", 0.3108], ["Sr", "1b", 0, 0, 0.5], ["Ta", "2d", "1/3", "2/3", 0.8354], ["O", "3e", 0.5, 0, 0], ["O", "6i", 0.1781, 0.8219, 0.7001]], "relaxed_in": "r²SCAN", "starting_structure": "a calculated one from the Materials Project"}, "ground_state": {"method": "r²SCAN", "program": "our DFT code", "energy_above_hull_meV_per_atom": 0, "magnetic_order": "none"}, "notes_on_the_results": {"notes": ["There are imaginary modes at 4 of the 4 wavevectors that were calculated. The lowest calculated mode is 106i cm⁻¹ at A. It has 100% of its kinetic energy on O, and moves the atoms mostly perpendicular to c. O moves furthest. So the crystal would distort at 0 K, unless zero-point motion prevents it. Heat can make such a structure stable, which harmonic phonons can't show.", "The sums over the modes don't count as values, since they need every mode to be real. With every imaginary mode, which is 2.8% of all, taken as a real one of the same size, the sums over the zone give a mean frequency of 274 cm⁻¹, a zero-point energy of 50.9 meV per atom, and at 298 K an entropy of 29.1 and a heat capacity of 20.8 J/(K·mol of atoms). The lowest gap in the spectrum runs from 421 to 485 cm⁻¹."]}, "run_times": {"this_property": ["Our DFT code, r²SCAN single point, 17 runs (15 atoms, 4×4×4 k-mesh): 10 to 25 s each on 4 vCPUs (AMD EPYC), summing to 6.0 min.", "Our DFT code, r²SCAN single point, 36 runs (30 atoms, 32 k-points): 12 to 34 s each on 16 vCPUs, summing to 10 min.", "Our DFT code, r²SCAN DFPT permittivity and Born charges with their ground state (15 atoms, 48 k-points, further k-points of its own for the field's response): 11 s on 16 vCPUs (AMD EPYC).", "phonopy, phonon spectrum and thermal properties from given force constants (15 atoms): 4 s on 4 vCPUs (AMD EPYC).", "phonopy, phonon density of states from given force constants (15 atoms): 3 s on 4 vCPUs (AMD EPYC).", "phonopy, phonon dispersion from given force constants (15 atoms): 2 s on 4 vCPUs (AMD EPYC).", "Together these used 3.1 vCPU-hours."]}}